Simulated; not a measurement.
{"series": "C2H5* → C2H4* + H* on θ-CuAl₂(001)", "what_changes": "the layer that covers the face", "about": "These values are gathered from the members' own records, and the series may have further members that aren't given here. A pair of members is compared in the methods that have both. The methods disagree on it if two put it in opposite orders, each by more than any stated margin, and it's otherwise too close to tell if one is within that margin. Signs are counted likewise. A percentage is null where the mean size is within the margin. Agreement between methods doesn't show that they're right.", "quantities": [{"quantity": "the top above the reactants, in eV", "methods_and_checks": ["Plane-wave PAW DFT. rev-vdW-DF2 made the structures and vibrations, from starts that learned potentials proposed, and r²SCAN+rVV10, optB88-vdW and RPBE are single points on those structures. optB88-vdW is close kin to rev-vdW-DF2, so their agreement shows little. RPBE has no dispersion, so it binds large fragments too weakly, to the slab and to each other. A star marks what is adsorbed. Energies are electronic, with no zero-point energy unless they say so. PET-MAD ran with D3 dispersion. A covered cell keeps its whole layer, and no barrier to getting through that is counted. Against 15 barriers of small molecules on Ru, Rh, Ir and NiAl, derived from measurements (three are those of functionals that match molecular beams, one of them RPBE), the mean absolute error was 0.41 eV (46% of the mean size) in rev-vdW-DF2, 0.50 (55%) in r²SCAN+rVV10, 0.35 (39%) in optB88-vdW and 0.16 (18%) in RPBE. On average rev-vdW-DF2 put the 7 from the gas 0.56 eV (77%) too low, the 5 splittings on the surface 0.29 eV (31%) too low and the 3 recombinations 0.28 eV (22%) too high. In rev-vdW-DF2, 29 differences between them of over 0.2 eV (0.87 on average) were 58% off, and 86% had the right sign. So rev-vdW-DF2 missed our pass mark (0.2 eV and 25%, with differences under 50% off and 85% right in sign). RPBE met it. Trends between faces are barely tested. No measured case had a halogen, a precursor or a large ligand, or was on Mo or a silicide. That check is of clean faces. Among spectators only two values were checked, water's binding among O on Ru and CO's barrier to burning among O on Rh (with 0.44 of a layer, against the measured 0.5), and the mean absolute error was 0.18 eV (20% of the mean size) in rev-vdW-DF2, 0.33 (37%) in r²SCAN+rVV10, 0.18 (21%) in optB88-vdW and 0.27 (30%) in RPBE. These are too few for a pass."], "members": [{"member": "none", "rev-vdW-DF2": 1.27, "r²SCAN+rVV10": 1.38, "optB88-vdW": 1.26, "RPBE": 1.34}, {"member": "C2H5*, 6 in the cell, or 4.1 a nm²", "note": "Its own record lists doubts.", "rev-vdW-DF2": 1.35, "r²SCAN+rVV10": 1.6, "optB88-vdW": 1.37, "RPBE": 1.46}, {"member": "N*, 16 in the cell, or 10.9 a nm²", "note": "Its own record lists doubts.", "rev-vdW-DF2": 1.45, "r²SCAN+rVV10": 1.6, "optB88-vdW": 1.42, "RPBE": 1.65}, {"member": "O*, 16 in the cell, or 10.9 a nm²", "note": "Its own record lists doubts. ", "rev-vdW-DF2": 1.36, "r²SCAN+rVV10": 1.41, "optB88-vdW": 1.35, "RPBE": 1.57}], "agreement": {"margin": 0.05, "all methods but RPBE": {"on_each_member's_sign": {"agree": 4, "disagree": 0}, "on_each_pair's_order": {"agree": 3, "disagree": 0, "too_close_to_tell": 3}}, "all methods": {"on_each_member's_sign": {"agree": 4, "disagree": 0}, "on_each_pair's_order": {"agree": 3, "disagree": 1, "too_close_to_tell": 2}}, "r²SCAN+rVV10 against rev-vdW-DF2": {"on_each_member's_sign": {"agree": 4, "disagree": 0}, "on_each_pair's_order": {"agree": 3, "disagree": 0, "too_close_to_tell": 3}, "mean_difference": 0.14, "mean_absolute_difference_as_percent_of_the_mean_size": 10.3, "mean_absolute_difference_in_changes_between_members_as_percent_of_their_mean_size": 116.4}, "optB88-vdW against rev-vdW-DF2": {"on_each_member's_sign": {"agree": 4, "disagree": 0}, "on_each_pair's_order": {"agree": 4, "disagree": 0, "too_close_to_tell": 2}, "mean_difference": -0.0075, "mean_absolute_difference_as_percent_of_the_mean_size": 1.3, "mean_absolute_difference_in_changes_between_members_as_percent_of_their_mean_size": 27.3}, "RPBE against rev-vdW-DF2": {"on_each_member's_sign": {"agree": 4, "disagree": 0}, "on_each_pair's_order": {"agree": 5, "disagree": 0, "too_close_to_tell": 1}, "mean_difference": 0.147, "mean_absolute_difference_as_percent_of_the_mean_size": 10.9, "mean_absolute_difference_in_changes_between_members_as_percent_of_their_mean_size": 92.7}}}]}